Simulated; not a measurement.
{"formula": "U2PtAl3", "space_group": "P6_3/mmc", "property": "Bader charges", "method": {"name": "r²SCAN, with Bader's analysis of the density", "program": "our DFT code", "known_error": "In our tests on over 100 crystals, our DFT code's and VASP's mean charges of an element differed by 0.01 e in the median, and by about 0.3 e at most, in perchlorates, where our DFT code's match a calculation with all the electrons."}, "notes": ["A Bader charge is not an oxidation state: in a salt it's usually smaller, and in an alloy it also counts how the atoms share the space.", "Our own script averages the atoms' charges, and gives any maximum of the density on a bond between two like atoms of a non-metal or metalloid to those atoms.", "Electrons between the atoms, as in an electride, count as an atom's unless the density has a maximum there.", "The values leave out spin–orbit coupling.", "The remaining notes are on the crystal's structure and ground state.", "A partly filled 5f shell has several states in r²SCAN, and a calculation can end in one that is up to 0.1 eV per atom above the lowest, with another gap and another ranking of the magnetic orders. In our tests, r²SCAN's volumes for metals with moments on uranium ran from 4% too small to 7% too large.", "DFT can miss strong correlation in the 5f bands of uranium, so the real states at the Fermi level may be quite different.", "r²SCAN can give a metal moments that are too large, or that the real one lacks, and can choose the wrong order."], "caution": "The crystal's structure or ground state is in some doubt; see the notes after the results.", "structure": {"cell": {"a": 5.611, "c": 8.204}, "sites": [["U", "4f", "1/3", "2/3", 0.0929], ["Pt", "2a", 0, 0, 0], ["Al", "6h", 0.8331, 0.6662, 0.25]], "relaxed_in": "r²SCAN", "starting_structure": "a calculated one from the Open Quantum Materials Database"}, "values": {"mean_charges_e": {"U": 0.63, "Pt": -3.2, "Al": 0.65}, "mean_basin_volumes_Å3": {"U": 22.5, "Pt": 29.9, "Al": 12.3}}, "ground_state": {"method": "r²SCAN", "program": "our DFT code", "energy_above_hull_meV_per_atom": 0, "magnetic_order": "ferromagnetic"}, "notes_on_the_results": {"notes": ["The remaining notes are on the crystal's structure and ground state.", "The ground state's moments on uranium are the spins alone, without the orbital moments that spin–orbit coupling brings. The real moments on uranium, and their order, may be quite different, and in many such metals they vanish.", "Spin–orbit coupling takes the ground state's density of states at the Fermi level from 0.90 to 1.13 per eV per atom. So large a change may come from a sharp peak, and is then unreliable."]}, "run_times": {"this_property": ["Our DFT code, r²SCAN single point with Bader charges (12 atoms, 600 k-points, spin-polarised): 25 s on 16 vCPUs (AMD EPYC)."]}}